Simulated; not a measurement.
{"formula": "Ac2MgFeO6", "space_group": "C2/m", "property": "magnetic ground state among collinear orders", "method": {"name": "r²SCAN+U (U = 2.5 eV on Fe)", "program": "dft", "known_error": "On oxides and halides with a U in our tests, it told rightly whether a magnet has a net moment or is an antiferromagnet in 158 of 184, missed measured ordered moments by 0.3 μB on average, and gave an order to 10 of 11 that really have none."}, "notes": ["The moments are spins alone, and a site's is that within a sphere whose radius is about 0.4 of its atom's shortest bond.", "A label such as O1 counts that element's sites, in the structure's order.", "The values with spin–orbit coupling rest on a further run, with no atom moved and the spins started along c. All the others leave it out.", "In our tests on oxides, the gap in r²SCAN with a U missed measured ones by 0.5 eV on average, and was about as often too wide as too narrow."], "caution": "Some of these results are doubtful; see the notes after them.", "structure": {"cell": {"a": 9.8, "b": 5.512, "c": 5.56, "beta": 123.83}, "sites": [["Mg", "2a", 0, 0, 0], ["Fe", "2d", 0, 0.5, 0.5], ["Ac", "4i", 0.249, 0, 0.7484], ["O", "4i", 0.2464, 0, 0.2026], ["O", "8j", 0.0225, 0.2607, 0.2853]], "relaxed_in": "r²SCAN+U (U = 2.5 eV on Fe)", "starting_structure": "a calculated one from the Alexandria database"}, "values": {"magnetic_order": "ferromagnetic", "kind_of_order_is_decided_in_this_method": false, "net_moment_μB_per_formula_unit": 4.0, "magnetisation_T": 0.37, "site_moments_μB": {"Fe": 3.33, "O1": 0.11}, "with_spin_orbit": {"sizes_of_spin_moments_μB": {"Fe": 3.33}, "net_spin_moment_μB_per_formula_unit": 4.0}, "without_it_on_the_same_k_points": {"sizes_of_spin_moments_μB": {"Fe": 3.33}, "net_spin_moment_μB_per_formula_unit": 4.0}, "list_of_orders": [{"order": "parallel spins", "energy_meV_per_magnetic_atom": 0}, {"order": "spins opposed in none of the Fe–Fe pairs at 5.51 Å, all at 5.56 Å and none at 5.62 Å", "energy_meV_per_magnetic_atom": 1.1}, {"order": "spins opposed in all of the Fe–Fe pairs at 5.51 Å, none at 5.56 Å and half at 5.62 Å", "energy_meV_per_magnetic_atom": 1.7}, {"order": "spins opposed in none of the Fe–Fe pairs at 5.51 Å, all at 5.56 Å and all at 5.62 Å", "energy_meV_per_magnetic_atom": 4.6}]}, "ground_state": {"method": "r²SCAN+U", "program": "dft", "energy_above_hull_meV_per_atom": 0}, "notes_on_the_results": {"notes": ["By their coarse meshes of k-points, the list's energies can be several meV off.", "The magnetic order is undecided, since the lowest states are too close to rank with confidence. One of them has opposed spins and no net moment, and the values are for another.", "This is the lowest state found from 15 collinear starts. The list's distances and energies, per Fe, are from rougher runs with fewer k-points, on one structure close to the final one. With the two compared states relaxed and with the full k-points, the best other state lies 0.8 meV per Fe higher. In the rougher runs, an opposed order at +1.7 meV per Fe has a gap in r²SCAN+U that is 0.30 eV wider than parallel spins'. The list leaves out further states, from +9.6 up.", "The electrons with a U may settle in several states, and this is the lowest that a search found in this cell."]}}